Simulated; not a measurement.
{"formula": "NdEr3S6", "space_group": "P2_1/m", "property": "Bader charges", "method": {"name": "r²SCAN, with Bader's analysis of the density", "program": "our DFT code", "known_error": "In our tests on ten compounds of lanthanides with 4f in the core, our DFT code's charge on the lanthanide was 0.03 to 0.08 e higher than VASP's, and no other element's differed by more."}, "notes": ["Sites are numbered by element in the order of the structure's list, and are given only where an element's atoms differ by 0.05 e or more.", "A Bader charge is not an oxidation state: in a salt it's usually smaller, and in an alloy it also counts how the atoms share the space.", "Our own script averages the atoms' charges, and gives any maximum of the density on a bond between two like atoms of a non-metal or metalloid to those atoms.", "The remaining notes are on the crystal's structure and ground state.", "Nd and Er are calculated as trivalent, with their 4f electrons held in the core, so those moments and levels are left out. Their PAW files are pslibrary's, regenerated with an added f projector that was set by agreement with VASP.", "The gap in r²SCAN is typically 20 to 30% too narrow, by our tests."], "values": {"mean_charges_e": {"Nd": 1.97, "Er": 1.98, "S": -1.32}, "charges_of_unlike_sites_e": {"S1": -1.31, "S2": -1.34, "S3": -1.3, "S4": -1.34, "S5": -1.29, "S6": -1.35}, "mean_basin_volumes_Å3": {"Nd": 18.7, "Er": 14.8, "S": 28.1}}, "structure": {"cell": {"a": 10.992, "b": 3.952, "c": 11.262, "beta": 108.85}, "sites": [["Nd", "2e", 0.0492, 0.25, 0.1952], ["Er", "2e", 0.1614, 0.25, 0.5868], ["Er", "2e", 0.4412, 0.25, 0.3328], ["Er", "2e", 0.6801, 0.25, 0.0019], ["S", "2e", 0.1186, 0.25, 0.9635], ["S", "2e", 0.3944, 0.25, 0.5584], ["S", "2e", 0.4777, 0.25, 0.1117], ["S", "2e", 0.7343, 0.25, 0.7719], ["S", "2e", 0.8027, 0.25, 0.2513], ["S", "2e", 0.9182, 0.25, 0.5932]], "relaxed_in": "r²SCAN", "starting_structure": "a calculated one from the Materials Project"}, "ground_state": {"method": "r²SCAN", "program": "our DFT code", "energy_above_hull_meV_per_atom": 0, "magnetic_order_without_4f_moments": "none"}, "run_times": {"this_property": ["Our DFT code, r²SCAN single point with Bader charges (20 atoms, 90 k-points): 14 s on 16 vCPUs (AMD EPYC)."]}}